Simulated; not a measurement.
{"formula": "C7H6ClFO3S", "space_group": "P2_1/c", "property": "orbital make-up of the electronic states", "method": {"name": "r²SCAN+rVV10, with Löwdin's projections of the states", "program": "our DFT code", "known_error": "In our tests on 61 crystals, our DFT code and VASP agreed within 0.05 eV on a centre and 1 point on a share nine times in ten, but another choice of orbitals often changes a share by 10 to 60% of itself, and typically moves a centre by 0.1 eV, or by 0.3 for an early metal's d and 0.7 for a metal's p."}, "notes": ["Our DFT code projects the states on free atoms' orbitals, made orthogonal by Löwdin's method, and our own script averages over energy, so counts and shares are approximate.", "A shell's centre is the mean energy of the middle 80% of its filled states, over all its element's atoms, and its marks are the means around their 10% and 90% points. Its count includes its share of the bonds, so a formally empty shell has one too.", "What a shell has below the lowest energy that is counted, as in the 2s bands of N, O and F, is left out, so its count can be short.", "Energies are from the valence-band top, and states are counted down to −12 eV. A shell may have gaps between its marks, so its centre is a mean and needn't be a level. Weight in a distant band can pull a mark far out, and the centre too.", "The shares of the highest filled and the lowest empty state are means over any states that are degenerate with them. Those within 0.3 eV can differ, since a flatter band nearby can outweigh that state.", "The rest of the states lies in shells that aren't named, such as most elements' outer s, or in no orbital, as between the atoms.", "The remaining notes are on the crystal's structure and ground state.", "In a crystal of molecules, the gap in r²SCAN+rVV10 was typically 35 to 45% narrower than by G₀W₀ in our tests."], "structure": {"cell": {"a": 10.76, "b": 7.787, "c": 11.031, "beta": 114.14}, "sites": [["C", "4e", 0.0139, 0.2298, 0.0778], ["C", "4e", 0.2634, 0.5346, 0.8114], ["C", "4e", 0.2866, 0.1335, 0.3563], ["C", "4e", 0.2995, 0.6697, 0.9016], ["C", "4e", 0.3467, 0.169, 0.4922], ["C", "4e", 0.3588, 0.6301, 0.0355], ["C", "4e", 0.3837, 0.0359, 0.5837], ["H", "4e", 0.0009, 0.1058, 0.117], ["H", "4e", 0.0644, 0.2199, 0.0104], ["H", "4e", 0.0837, 0.7054, 0.9719], ["H", "4e", 0.219, 0.5601, 0.7057], ["H", "4e", 0.2827, 0.6983, 0.3679], ["H", "4e", 0.43, 0.0607, 0.6893], ["O", "4e", 0.0606, 0.146, 0.8126], ["O", "4e", 0.1364, 0.524, 0.1652], ["O", "4e", 0.2597, 0.2322, 0.7663], ["S", "4e", 0.112, 0.1386, 0.7115], ["Cl", "4e", 0.3789, 0.1217, 0.0463], ["F", "4e", 0.395, 0.7409, 0.625]], "relaxed_in": "r²SCAN+rVV10", "starting_structure": "a measured one from the Crystallography Open Database"}, "values": {"filled_shells": {"C 2p": {"electrons_per_atom": 2.8, "centre_eV": -4.78, "lower_mark_eV": -9.1, "upper_mark_eV": -0.6}, "H 1s": {"electrons_per_atom": 0.6, "centre_eV": -5.56, "lower_mark_eV": -9.3, "upper_mark_eV": -3.3}, "O 2p": {"electrons_per_atom": 4.7, "centre_eV": -3.78, "lower_mark_eV": -7.9, "upper_mark_eV": -1.9}, "S 3p": {"electrons_per_atom": 1.4, "centre_eV": -6.85, "lower_mark_eV": -9.7, "upper_mark_eV": -3.9}, "Cl 3p": {"electrons_per_atom": 5.0, "centre_eV": -2.83, "lower_mark_eV": -6.1, "upper_mark_eV": -1.0}, "F 2p": {"electrons_per_atom": 5.3, "centre_eV": -5.54, "lower_mark_eV": -8.7, "upper_mark_eV": -2.7}}, "shares_within_0.3_eV_of_the_valence_band_top_percent": {"C 2p": 70, "Cl 3p": 15, "O 2p": 6, "F 2p": 6, "the rest": 2}, "shares_within_0.3_eV_of_the_conduction_band_bottom_percent": {"C 2p": 89, "Cl 3p": 3, "H 1s": 1, "the rest": 7}, "shares_of_the_highest_filled_state_percent": {"C 2p": 75, "Cl 3p": 11, "O 2p": 7, "F 2p": 5, "S 3p": 1, "the rest": 2}, "shares_of_the_lowest_empty_state_percent": {"C 2p": 88, "Cl 3p": 2, "S 3p": 1, "H 1s": 1, "F 2p": 1, "the rest": 8}}, "ground_state": {"method": "r²SCAN+rVV10", "program": "our DFT code", "energy_above_hull_meV_per_atom": 292, "magnetic_order": "none"}, "notes_on_the_results": {"notes": ["The remaining notes are on the crystal's structure and ground state.", "Its volume ends 7% smaller than in the measured structure from which it began. The calculation leaves out thermal and zero-point expansion."]}, "run_times": {"this_property": ["Our DFT code, r²SCAN+rVV10 single point with density of states (76 atoms, 36 k-points, 252-point k-mesh for the density of states): 3.5 min on 16 vCPUs (Intel Xeon)."]}}